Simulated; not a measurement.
{"material": "GaN with Zn on 4.17% of the cation sites and Sn on 4.17% of the cation sites, stress-free", "wanted": "its permittivity, stiffness and piezoelectric constants", "series": ["GaN with 2 Zn on cation sites and 2 X on cation sites, in a cell of 48 formula units, stress-free: the element X changes", "GaN with 2 X on cation sites and 2 Sn on cation sites, in a cell of 48 formula units, stress-free: the element X changes", "GaN with n Zn on cation sites and n Sn on cation sites, in a cell of 48 formula units, stress-free: the number n changes"], "method": "Plane-wave PAW DFT in our DFT code, at 0 K, in a neutral periodic cell of 48 formula units, Ga44Zn2Sn2N48, with a smooth cutoff centred at 570 eV (510 in HSE06). Structures were searched with the learned potential PET-MAD, and relaxed on the forces of r²SCAN+rVV10. The cations are in one fixed quasi-random arrangement. The cell's a and c are relaxed, and it keeps its hexagonal shape. Values in r²SCAN, PBEsol, LDA and HSE06 are each relaxed again in that functional, on its own lattice. Gaps are between the last filled and the first empty level on four k-points that include Γ, after a search for lower electronic states. Optical permittivities and Born charges are by perturbation theory, on k-points that our DFT code refines. The ions' harmonic response, the stiffness and the Berry phases are by finite differences on a shifted 2×2×2 k-mesh, and in HSE06 on those four points.", "definitions": "Permittivities are relative and at fixed strain, stiffnesses are at fixed field, and piezoelectric constants are the proper ones. All are those of one domain, with no part from moving walls, hopping defects or a change of phase. Axis 3 is c, from a cation to the anion that it bonds along c, and the tensors are averaged about it. d33f = e33/C33 and e31f = e31 − e33·C13/C33 are a clamped film's, kt² = e33²/(e33² + ε₀·ε33·C33), and the sound speed is the longitudinal one at open circuit. The effective polar frequency is that at which one vibration with all the Born charges' strength would give the ions' part of the permittivity. The shifts are means along axis 3, for a field or a strain along it, and linearity is tested only there. Coordinations are Hoppe's effective ones.", "known_errors": ["Mean errors of r²SCAN+rVV10 against measurements at room temperature, with marks that were set beforehand: undoped wurtzites' stiffness, 5% on 15 values (mark 10%); undoped wurtzites' piezoelectric constants, 17% on 6 values (mark 20%); undoped wurtzites' static permittivity, 8% on 5 values (mark 15%); d33 in wurtzite alloys other than AlScN, 57% on 4 values (mark 30%), which misses; their gain in d33, 37% on 6 changes with doping (mark 50%); wurtzites' optical permittivity, 12% on 11 values (mark 10%) and 37% on 5 changes with doping (mark 50%), which misses.", "For GaN alone, the sizes were off by these amounts: static permittivity +0 to +1% (2 values); stiffness −2 to +5% (5 values); optical permittivity +1% (1 value).", "Most alloys' measured values are films' or resonators', and laboratories differ by up to about half, so that error may not all be the method's. Strained films, GaN's piezoelectric constants and hosts other than AlN, GaN and ZnO weren't checked against measurements.", "Against denser k-meshes, in three alloys, the semilocal permittivities, stiffnesses and e33 moved by 0.2% at most, and the shears' e by under 2%.", "In 8 polar cells VASP, along our DFT code's patterns of shifts, differed on average by 12.6% in the ions' part of ε33, 1.2% in e33 and 0.3% in C33.", "In 12 nitride alloys, the standard deviation between two or three quasi-random arrangements was 0 to 8% in e33, 1 to 12% in d33f and 0 to 5% in ε33."], "phases": {"wurtzite": {"static_permittivity_33": {"r²SCAN+rVV10": 10.87, "r²SCAN": 10.96, "PBEsol": 11.59, "LDA": 11.07, "HSE06": 10.56}, "static_permittivity_11": {"r²SCAN+rVV10": 9.81, "r²SCAN": 9.87, "PBEsol": 10.44, "LDA": 10.01, "HSE06": 9.48}, "optical_permittivity_33": {"r²SCAN+rVV10": 5.7, "r²SCAN": 5.69, "PBEsol": 6.25, "LDA": 6.02, "HSE06": 5.32}, "optical_permittivity_11": {"r²SCAN+rVV10": 5.53, "r²SCAN": 5.52, "PBEsol": 6.04, "LDA": 5.83, "HSE06": 5.18}, "e33_C_per_m2": {"r²SCAN+rVV10": 0.83, "r²SCAN": 0.77, "PBEsol": 0.79, "LDA": 0.85, "HSE06": 0.81}, "e31_C_per_m2": {"r²SCAN+rVV10": -0.46, "r²SCAN": -0.42, "PBEsol": -0.44, "LDA": -0.48, "HSE06": -0.43}, "e15_C_per_m2": {"r²SCAN+rVV10": -0.32, "r²SCAN": -0.29, "PBEsol": -0.3, "LDA": -0.33, "HSE06": -0.3}, "d33_pm_per_V": {"r²SCAN+rVV10": 2.9, "r²SCAN": 2.7, "PBEsol": 2.9, "LDA": 3.0, "HSE06": 2.8}, "d31_pm_per_V": {"r²SCAN+rVV10": -1.5, "r²SCAN": -1.4, "PBEsol": -1.6, "LDA": -1.6, "HSE06": -1.4}, "d15_pm_per_V": {"r²SCAN+rVV10": -3.5, "r²SCAN": -3.2, "PBEsol": -3.5, "LDA": -3.6, "HSE06": -3.2}, "d33f_pm_per_V": {"r²SCAN+rVV10": 2.14, "r²SCAN": 2.0, "PBEsol": 2.15, "LDA": 2.17, "HSE06": 2.09}, "e31f_C_per_m2": {"r²SCAN+rVV10": -0.67, "r²SCAN": -0.61, "PBEsol": -0.64, "LDA": -0.7, "HSE06": -0.63}, "thickness_coupling_kt2_percent": {"r²SCAN+rVV10": 1.8, "r²SCAN": 1.6, "PBEsol": 1.6, "LDA": 1.9, "HSE06": 1.8}, "C33_GPa": {"r²SCAN+rVV10": 389, "r²SCAN": 384, "PBEsol": 368, "LDA": 394, "HSE06": 386}, "C11_GPa": {"r²SCAN+rVV10": 353, "r²SCAN": 349, "PBEsol": 333, "LDA": 355, "HSE06": 355}, "C12_GPa": {"r²SCAN+rVV10": 135, "r²SCAN": 130, "PBEsol": 126, "LDA": 136, "HSE06": 131}, "C13_GPa": {"r²SCAN+rVV10": 98, "r²SCAN": 95, "PBEsol": 93, "LDA": 101, "HSE06": 97}, "C44_GPa": {"r²SCAN+rVV10": 93, "r²SCAN": 93, "PBEsol": 87, "LDA": 92, "HSE06": 96}, "sound_speed_along_c_km_per_s": {"r²SCAN+rVV10": 7.99, "r²SCAN": 7.96, "PBEsol": 7.79, "LDA": 7.96, "HSE06": 7.99}, "gap_eV": {"r²SCAN+rVV10": 1.94, "r²SCAN": 1.94, "PBEsol": 1.49, "LDA": 1.69, "HSE06": 2.83}, "lattice_constants_A": {"r²SCAN+rVV10": [3.193, 5.198], "r²SCAN": [3.2, 5.209], "PBEsol": [3.198, 5.209], "LDA": [3.168, 5.164], "HSE06": [3.201, 5.201]}, "what_explains_them_in_r²SCAN+rVV10": {"c_over_a": 1.628, "mean_u": 0.3769, "least_and_most_buckling_of_a_column_A": [0.58, 0.66], "volume_per_cation_site_A3": 22.94, "density_g_per_cm3": 6.195, "by_element": {"Ga": {"coordination": 4.0, "bond_A": 1.945, "bader_charge_e": 1.67, "born_charge_11_33_e": [2.65, 2.78], "shift_against_N_pm_per_MV_per_cm": 0.23, "shift_against_N_pm_per_percent_of_strain": 0.84}, "Zn": {"coordination": 4.0, "bond_A": 2.021, "bader_charge_e": 1.11, "born_charge_11_33_e": [1.9, 2.0], "shift_against_N_pm_per_MV_per_cm": 0.24, "shift_against_N_pm_per_percent_of_strain": 1.06}, "Sn": {"coordination": 4.0, "bond_A": 2.047, "bader_charge_e": 2.05, "born_charge_11_33_e": [3.24, 3.46], "shift_against_N_pm_per_MV_per_cm": 0.29, "shift_against_N_pm_per_percent_of_strain": 1.34}, "N": {"coordination": 4.0, "bond_A": 1.952, "bader_charge_e": -1.66, "born_charge_11_33_e": [-2.64, -2.78]}}, "effective_polar_frequency_11_33_per_cm": [546, 523], "ions'_part_of_the_permittivity_33": {"linear": 5.17, "between fields of ±1 MV/cm": 5.17}, "with_the_ions_clamped": {"e33_C_per_m2": -0.86, "C33_GPa": 455}, "ions'_part_of_e33_C_per_m2": {"linear": 1.69, "between strains of ±0.5%": 1.69}}}}, "changes": {"from": "GaN, stress-free", "the wurtzite phase's static permittivity along c": {"r²SCAN+rVV10": 0.33, "r²SCAN": 0.33, "PBEsol": 0.4, "LDA": 0.37, "HSE06": 0.28, "methods_agree_on_the_sign": "yes"}, "the wurtzite phase's e33, in C/m²": {"r²SCAN+rVV10": 0.04, "r²SCAN": 0.04, "PBEsol": 0.04, "LDA": 0.04, "HSE06": 0.04, "methods_agree_on_the_sign": "yes"}, "the wurtzite phase's d33 with its plane clamped, in pm/V": {"r²SCAN+rVV10": 0.18, "r²SCAN": 0.18, "PBEsol": 0.19, "LDA": 0.19, "HSE06": 0.17, "methods_agree_on_the_sign": "yes"}, "the wurtzite phase's thickness coupling kt², in %": {"r²SCAN+rVV10": 0.2, "r²SCAN": 0.2, "PBEsol": 0.1, "LDA": 0.2, "HSE06": 0.2, "methods_agree_on_the_sign": "too close to tell"}, "the wurtzite phase's C33, in GPa": {"r²SCAN+rVV10": -15, "r²SCAN": -15, "PBEsol": -14, "LDA": -15, "HSE06": -15, "methods_agree_on_the_sign": "yes"}}, "r²SCAN+rVV10_structure_of_the_wurtzite_phase": {"cell_A": [[9.578, 0.0, 0.0], [0.0, 11.06, 0.0], [0.0, 0.0, 10.396]], "fractional_positions": {"Ga": "0.0003 0.0008 0.9992; 0.1669 0.2492 0.9989; 0.0008 0.1664 0.2497; 0.1643 0.4150 0.2461; 0.0012 0.9996 0.4998; 0.1662 0.2452 0.5005; 0.0001 0.1667 0.7492; 0.1647 0.4152 0.7532; 0.9991 0.5000 0.9994; 0.1655 0.7510 0.9992; 0.0040 0.6663 0.2514; 0.1662 0.9181 0.2511; 0.9959 0.4997 0.5021; 0.1636 0.7554 0.5010; 0.0007 0.6662 0.7495; 0.1673 0.9184 0.7500; 0.3326 0.0008 0.9987; 0.4997 0.2493 0.9991; 0.3322 0.1666 0.2510; 0.4995 0.4110 0.2457; 0.5006 0.2435 0.5014; 0.3347 0.1654 0.7490; 0.3341 0.4993 0.0001; 0.4985 0.7519 0.9946; 0.3290 0.6687 0.2468; 0.4980 0.9221 0.2516; 0.4998 0.7571 0.5045; 0.3317 0.6692 0.7526; 0.4987 0.9194 0.7498; 0.6669 0.0005 0.9992; 0.8332 0.2490 0.9987; 0.6672 0.1656 0.2498; 0.8365 0.4123 0.2504; 0.6667 0.9993 0.5001; 0.8334 0.2479 0.5006; 0.6652 0.1664 0.7488; 0.8328 0.4160 0.7499; 0.6660 0.4972 0.9948; 0.8355 0.7517 0.9949; 0.8356 0.9215 0.2511; 0.6716 0.4968 0.5062; 0.8365 0.7525 0.5041; 0.6672 0.6660 0.7500; 0.8339 0.9183 0.7496", "Zn": "0.3327 0.0012 0.5013; 0.5025 0.4132 0.7544", "Sn": "0.3338 0.4990 0.5011; 0.6666 0.6674 0.2499", "N": "0.0006 0.0013 0.1869; 0.1658 0.2500 0.1867; 0.9991 0.1659 0.4376; 0.1578 0.4134 0.4349; 0.0000 0.0006 0.6880; 0.1666 0.2504 0.6884; 0.0000 0.1668 0.9374; 0.1660 0.4170 0.9407; 0.9987 0.5008 0.1880; 0.1654 0.7509 0.1870; 0.9994 0.6653 0.4391; 0.1606 0.9152 0.4353; 0.0001 0.4995 0.6890; 0.1656 0.7511 0.6885; 0.0004 0.6662 0.9377; 0.1656 0.9165 0.9392; 0.3319 0.0008 0.1872; 0.5004 0.2465 0.1877; 0.3327 0.1737 0.4350; 0.5095 0.4132 0.4349; 0.3323 0.9993 0.6950; 0.5000 0.2440 0.6858; 0.3329 0.1672 0.9385; 0.4990 0.4160 0.9475; 0.3330 0.5005 0.1921; 0.4926 0.7545 0.1841; 0.3338 0.6748 0.4355; 0.5064 0.9154 0.4355; 0.3275 0.5032 0.6959; 0.4997 0.7504 0.6910; 0.3321 0.6669 0.9400; 0.5005 0.9177 0.9387; 0.6674 0.9994 0.1872; 0.8339 0.2485 0.1873; 0.6686 0.1653 0.4370; 0.8338 0.4149 0.4375; 0.6676 0.9989 0.6881; 0.8333 0.2497 0.6881; 0.6668 0.1664 0.9376; 0.8341 0.4159 0.9382; 0.6685 0.4927 0.1859; 0.8415 0.7544 0.1852; 0.6670 0.6660 0.4474; 0.8338 0.9163 0.4383; 0.6723 0.5026 0.6891; 0.8344 0.7512 0.6905; 0.6671 0.6668 0.9407; 0.8337 0.9177 0.9378"}}, "run_times": ["one phase's search with PET-MAD, and its r²SCAN+rVV10 relaxations in our DFT code, 2 runs (96 atoms): 106 to 137 s each on 8 vCPUs (Intel Xeon).", "r²SCAN+rVV10 relaxations and responses to fields and strains, for 1 phase, in our DFT code (96 atoms): 5,597 s on 16 vCPUs (Intel Xeon).", "the phases relaxed again in r²SCAN, in our DFT code, with steps from PET-MAD (96 atoms): 56 s on 8 vCPUs (AMD EPYC).", "r²SCAN relaxations and responses to fields and strains, for 1 phase, in our DFT code (96 atoms): 6,097 s on 16 vCPUs (Intel Xeon).", "the phases relaxed again in PBEsol, in our DFT code, with steps from PET-MAD (96 atoms): 45 s on 8 vCPUs (Intel Xeon).", "PBEsol relaxations and responses to fields and strains, for 1 phase, in our DFT code (96 atoms): 4,400 s on 16 vCPUs (Intel Xeon).", "the phases relaxed again in LDA, in our DFT code, with steps from PET-MAD (96 atoms): 41 s on 8 vCPUs (AMD EPYC).", "LDA relaxations and responses to fields and strains, for 1 phase, in our DFT code (96 atoms): 3,044 s on 16 vCPUs (Intel Xeon).", "HSE06 relaxations and responses to fields and strains, for 1 phase, in our DFT code (96 atoms): 10,197 s on 16 vCPUs (AMD EPYC)."]}